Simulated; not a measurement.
{"formula": "K2LaTa5O15", "space_group": "P4/mbm", "property": "relaxed structure and formation energy", "method": {"name": "r²SCAN", "program": "dft", "known_error": "On oxides and halides in our tests, it missed measured formation enthalpies by 0.07 eV per atom and volumes by 1% on average. Its competing phases and elements may have used any of our builds. Put on one zero, their energies agreed within 0.13 meV per atom in nine of ten, but about one magnetic run in fifty ended in another state."}, "notes": ["A learned potential took the relaxation's first steps, and DFT finished it. No distortion of lower symmetry was looked for, except any that an order of spins or orbitals brings, so the crystal may be unstable against one.", "The values with spin–orbit coupling rest on a further run, with no atom moved. All the others leave it out.", "The hull is built from a list of measured and predicted phases of these elements, in the same method. Most of those were relaxed by a learned potential and then loosely by DFT, which in a few left the potential's cell as it was.", "In our tests the cohesive energies of 22 transition metals missed by 0.4 eV per atom on average, and a compound carries its elements' errors in proportion.", "A label such as Ta1 counts that element's sites, in the structure's order.", "The formation energy is relative to bcc K, double hcp La, bcc Ta and O₂ molecules.", "Our list of phases has no other structure of this formula, so none was compared.", "In a wide-gap oxide of Ti, V, Nb, Ta, Mo or W, the gap in r²SCAN is typically 0 to 15% below the measured edge of absorption, by our tests."], "values": {"formation_energy_eV_per_atom": -3.176, "energy_above_hull_meV_per_atom": 0, "cohesive_energy_eV_per_atom": 7.0, "band_gap_eV": 3.1, "gap_is_direct": false, "least_direct_gap_eV": 3.48, "density_g_per_cm3": 7.26, "volume_Å3_per_atom": 13.55, "magnetic_order": "none", "formation_energy_with_spin_orbit_eV_per_atom": -3.172, "band_gap_with_spin_orbit_eV": 3.07, "least_direct_gap_with_spin_orbit_eV": 3.46, "dimensions_of_bonding": 3, "is_polar": false, "nearest_neighbours_Å": {"Ta–O": 1.9, "La–O": 2.64, "K–O": 2.83}, "neighbours": {"K": "9 O at 2.83 to 3.20 Å [4 more O at 3.45 Å]", "La": "12 O (4 at 2.64 and 8 at 2.70 Å) [LaO₁₂ cuboctahedron]", "Ta1 and Ta2": "6 O at 1.90 to 2.06 Å [TaO₆ octahedron, angles 80 to 96°]", "O1": "2 Ta at 1.96 Å (180° apart) and 2 K at 3.02 Å", "O2 and O4": "2 Ta at 1.90 to 1.98 Å (143 to 148° apart) and 2 K at 2.83 to 2.89 Å", "O3": "2 Ta at 1.98 Å (166° apart), 1 La at 2.64 Å and 1 K at 3.20 Å", "O5": "2 Ta at 2.02 and 2.06 Å (170° apart) and 2 La at 2.70 Å"}, "shortest_distances_of_other_pairs_Å": {"La–Ta": 3.48, "K–Ta": 3.6, "Ta–Ta": 3.73, "K–K": 3.92, "La–La": 3.92}, "lowest_mixture_of_other_formulas": [{"formula": "K2Ta4O11", "space_group": "R-3c", "share_of_atoms": 0.739, "formation_energy_eV_per_atom": -3.022, "structure_is_from": "the Materials Project"}, {"formula": "LaTaO4", "space_group": "P2_1/c", "share_of_atoms": 0.261, "formation_energy_eV_per_atom": -3.521, "structure_is_from": "the Materials Project"}], "energy_above_that_mixture_meV_per_atom": -23}, "structure": {"cell": {"a": 12.606, "c": 3.921}, "sites": [["K", "4g", 0.1696, 0.6696, 0], ["La", "2a", 0, 0, 0], ["Ta", "2c", 0, 0.5, 0.5], ["Ta", "8j", 0.0765, 0.2144, 0.5], ["O", "2d", 0, 0.5, 0], ["O", "4h", 0.2838, 0.7838, 0.5], ["O", "8i", 0.0776, 0.1947, 0], ["O", "8j", 0.0019, 0.6571, 0.5], ["O", "8j", 0.0615, 0.8667, 0.5]], "relaxed_in": "r²SCAN", "before_relaxation": {"source": "a calculated one from the Materials Project", "space_group": "P4/mbm", "cell": {"a": 12.715, "c": 3.953}, "sites": [["K", "4g", 0.171, 0.671, 0], ["La", "2a", 0, 0, 0], ["Ta", "2c", 0, 0.5, 0.5], ["Ta", "8j", 0.0752, 0.2146, 0.5], ["O", "2d", 0, 0.5, 0], ["O", "4h", 0.285, 0.785, 0.5], ["O", "8i", 0.0754, 0.1965, 0], ["O", "8j", 0.0026, 0.6571, 0.5], ["O", "8j", 0.0626, 0.8672, 0.5]]}}, "notes_on_the_results": {"notes": ["Through its 12 O, La shares faces with 2 La and 8 Ta. Through its 6 O, Ta1 shares corners with 6 Ta (Ta–O–Ta 148 to 180°). Through its 6 O, Ta2 shares faces with 2 La, and corners with 6 Ta (Ta–O–Ta 143 to 170°). That count leaves out K.", "The relaxed crystal is itself among the listed phases, one from the Materials Project, and the Materials Project or the COD lists a sample in its space group.", "No moments survive from a start with parallel spins.", "The band gap is indirect, from a point near k = (0.33, 0.33, 0.5) to a point near k = (0.22, 0.22, 0). The least direct gap lies at a point near k = (0.33, 0.28, 0). Here k is in the reciprocal axes of the conventional cell."]}, "run_times": {"relaxation_and_ground_state": ["The learned potential PET-MAD, first guess at the structure, which DFT may not use (46 atoms): 23 s on 4 vCPUs (AMD EPYC).", "r²SCAN single point, 2 runs (46 atoms): 20 s (12 k-points) and 32 s (16 k-points, spin-polarised) on 4 vCPUs (AMD EPYC).", "r²SCAN single point (46 atoms, 90 k-points): 18 s on 16 vCPUs (AMD EPYC).", "r²SCAN relaxation (46 atoms, 16 k-points, 6 steps): 15 s on 16 vCPUs (AMD EPYC).", "r²SCAN single point with band energies, 3 runs (46 atoms, 16 k-points): from 14 s (bands at 13 k-points) to 25 s (bands at 41 k-points) on 16 vCPUs (AMD EPYC), summing to 60 s.", "r²SCAN+SOC single point with band energies (46 atoms, 12 k-points, bands at 13 k-points): 34 s on 16 vCPUs (AMD EPYC).", "Together these used 39 vCPU-minutes."]}}